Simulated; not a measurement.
{"formula": "GeSbS", "space_group": "Pnna", "property": "spin–orbit splittings at the band edges", "method": {"name": "r²SCAN with spin–orbit coupling", "program": "dft", "known_error": "In our tests on 11 semiconductors with no atom heavier than tellurium, r²SCAN's split-off energies were typically 5% under the measured ones (in Carrier and Wei, arXiv:cond-mat/0403409), while its gaps are usually too narrow, and its spin splittings have had only one test against measurement (Sakano et al., arXiv:1205.3005)."}, "notes": ["The bands, and so the gap, were made self-consistent with spin–orbit coupling, with no atom moved.", "The crystal has an inversion, which with time reversal keeps every level twofold, so no band's spins are split.", "Coordinates of k are in the reciprocal axes of the conventional cell.", "The remaining notes are on the crystal's structure and ground state.", "The gap in r²SCAN+rVV10 is typically 20 to 30% too narrow, by our tests."], "values": {"r²SCAN_gap_without_the_coupling_eV": 1.68, "r²SCAN_gap_with_the_coupling_eV": 1.65, "valence_top_at": "near k = (0.29, 0, 0)", "conduction_bottom_at": "near k = (0.25, 0.4, 0.5)", "valence_spin_splitting_meV": 0, "valence_spin_splitting_coefficient_α_eV_Å": 0, "conduction_spin_splitting_meV": 0, "conduction_spin_splitting_coefficient_α_eV_Å": 0}, "structure": {"cell": {"a": 5.291, "b": 10.404, "c": 12.58}, "sites": [["Ge", "4c", 0.25, 0, 0.2489], ["Ge", "4d", 0.6685, 0.25, 0.25], ["Sb", "8e", 0.0779, 0.6053, 0.8856], ["S", "8e", 0.077, 0.6405, 0.3646]], "relaxed_in": "r²SCAN+rVV10", "starting_structure": "a guess, made by putting other elements into a known structure and scaling its cell"}, "ground_state": {"method": "r²SCAN+rVV10", "program": "dft", "energy_above_hull_meV_per_atom": 15, "magnetic_order": "none"}, "notes_on_the_results": {"notes": ["Without the coupling, neither edge is a threefold level that lies clear of the other bands, so no split-off energy is given."]}, "run_times": {"this_property": ["r²SCAN single point (24 atoms, 16 k-points): 19 s on 4 vCPUs (AMD EPYC).", "r²SCAN single point (24 atoms, 60 k-points): 14 s on 16 vCPUs (AMD EPYC).", "r²SCAN single point with band energies, 3 runs (24 atoms, 16 k-points): from 12 s (bands at 10 k-points) to 18 s (bands at 45 k-points) on 16 vCPUs (AMD EPYC), summing to 44 s.", "r²SCAN+SOC single point with band energies (24 atoms, 16 k-points, with a search for the band edges over many further k-points): 46 s on 16 vCPUs (AMD EPYC).", "Together these used 29 vCPU-minutes."]}}